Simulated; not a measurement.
{"formula": "RbBaTaS4", "space_group": "Pnma", "property": "relaxed structure and formation energy", "method": {"name": "r²SCAN+rVV10", "program": "dft", "known_error": "On compounds with a large volume per atom in our tests, it missed measured formation enthalpies by 0.06 eV per atom and volumes by 1.7% on average. Its competing phases and elements may have used any of our builds. Put on one zero, their energies agreed within 0.13 meV per atom in nine of ten, but about one magnetic run in fifty ended in another state."}, "notes": ["A learned potential took the relaxation's first steps, and DFT finished it. No distortion of lower symmetry was looked for, except any that an order of spins or orbitals brings, so the crystal may be unstable against one.", "The values with spin–orbit coupling rest on a further run, with no atom moved. All the others leave it out.", "The hull is built from a list of measured and predicted phases of these elements, in the same method. Most of those were relaxed by a learned potential and then loosely by DFT, which in a few left the potential's cell as it was.", "In our tests the cohesive energies of 22 transition metals missed by 0.4 eV per atom on average, and a compound carries its elements' errors in proportion.", "A label such as S1 counts that element's sites, in the structure's order.", "The formation energy is relative to bcc Rb, bcc Ba, bcc Ta and orthorhombic S₈.", "Our list of phases has no other structure of this formula, so none was compared.", "The gap in r²SCAN+rVV10 is typically 20 to 30% too narrow, by our tests."], "structure": {"cell": {"a": 9.342, "b": 7.019, "c": 12.456}, "sites": [["Rb", "4c", 0.1358, 0.25, 0.0897], ["Ba", "4c", 0.4792, 0.25, 0.8245], ["Ta", "4c", 0.2306, 0.25, 0.4211], ["S", "4c", 0.3065, 0.25, 0.5941], ["S", "4c", 0.4878, 0.25, 0.0863], ["S", "8d", 0.1826, 0.0099, 0.8375]], "relaxed_in": "r²SCAN+rVV10", "before_relaxation": {"source": "a calculated one from the Materials Project", "space_group": "Pnma", "cell": {"a": 9.468, "b": 7.115, "c": 12.643}, "sites": [["Rb", "4c", 0.137, 0.25, 0.0884], ["Ba", "4c", 0.4798, 0.25, 0.8252], ["Ta", "4c", 0.2305, 0.25, 0.4212], ["S", "4c", 0.3059, 0.25, 0.5929], ["S", "4c", 0.4895, 0.25, 0.0845], ["S", "8d", 0.1843, 0.0083, 0.8374]]}}, "values": {"formation_energy_eV_per_atom": -1.735, "energy_above_hull_meV_per_atom": 0, "cohesive_energy_eV_per_atom": 5.12, "band_gap_eV": 2.77, "gap_is_direct": false, "least_direct_gap_eV": 2.78, "density_g_per_cm3": 4.33, "volume_Å3_per_atom": 29.17, "magnetic_order": "none", "formation_energy_with_spin_orbit_eV_per_atom": -1.733, "band_gap_with_spin_orbit_eV": 2.76, "least_direct_gap_with_spin_orbit_eV": 2.78, "dimensions_of_bonding": 3, "is_polar": false, "nearest_neighbours_Å": {"Ta–S": 2.25, "Ba–S": 3.22, "Rb–S": 3.29}, "neighbours": {"Rb": "10 S at 3.29 to 3.97 Å and 1 Ta at 3.79 Å [1 more S at 4.27 Å]", "Ba": "9 S (7 at 3.22 to 3.29 and 2 at 3.69 Å)", "Ta": "4 S (2 at 2.25 and 2 at 2.27 Å) [TaS₄ tetrahedron]", "S1": "1 Ta at 2.27 Å, 2 Ba at 3.22 and 3.29 Å and 3 Rb (2 at 3.55 and 1 at 3.83 Å)", "S2": "1 Ta at 2.27 Å, 3 Ba (1 at 3.26 and 2 at 3.69 Å) and 1 Rb at 3.29 Å", "S3": "1 Ta at 2.25 Å, 2 Ba at 3.24 and 3.25 Å and 3 Rb (1 at 3.59, 1 at 3.60 and 1 at 3.97 Å)"}, "shortest_distances_of_other_pairs_Å": {"Ba–Ta": 3.94}, "lowest_mixture_of_other_formulas": [{"formula": "Ba3Ta2S8", "space_group": "P2/m", "share_of_atoms": 0.619, "formation_energy_eV_per_atom": -1.834, "structure_is_from": "the Materials Project"}, {"formula": "Rb3TaS4", "space_group": "Pnma", "share_of_atoms": 0.381, "formation_energy_eV_per_atom": -1.5, "structure_is_from": "the Materials Project"}], "energy_above_that_mixture_meV_per_atom": -28}, "notes_on_the_results": {"notes": ["Through its 9 S, Ba shares faces with 2 Ba, edges with 2 Ba and 3 Ta, and corners with 2 Ba and 3 Ta. Through its 4 S, Ta shares edges with 3 Ba, and corners with 3 Ba. That count leaves out Rb.", "The relaxed crystal is itself among the listed phases, one from the Materials Project, and the Materials Project or the COD lists a sample in its space group.", "No moments survive from a start with parallel spins.", "The band gap is indirect, from Γ to a point near k = (0, 0, 0.22). At their nearest, the two edges' k-points lie 0.11 Å⁻¹ apart. The least direct gap lies at Γ. Here k is in the reciprocal axes of the conventional cell."]}, "run_times": {"relaxation_and_ground_state": ["r²SCAN+rVV10 single point, 3 runs (28 atoms): from 22 s (12 k-points) to 47 s (12 k-points, spin-polarised) on 4 vCPUs (Intel Xeon), summing to 1.8 min.", "r²SCAN+rVV10 relaxation (28 atoms, 12 k-points, 6 steps): 32 s on 4 vCPUs (AMD EPYC 9R45).", "r²SCAN+rVV10 single point with band energies (28 atoms, 12 k-points, bands at 44 k-points): 28 s on 16 vCPUs (Intel Xeon).", "r²SCAN+rVV10 single point with band energies (28 atoms, 12 k-points, bands at 22 k-points): 3 s on one H100 GPU.", "r²SCAN+rVV10+SOC single point with band energies (28 atoms, 12 k-points, bands at 13 k-points): 4 s on one H100 GPU.", "Together these used 17 vCPU-minutes and 7 s of an H100."]}}